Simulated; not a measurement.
{"material": "amorphous SiO₂/largely crystalline HfO₂ with an oxide layer of Tc, at 10.9×10¹⁴ cations/cm²", "family": "thinner and thicker dipole layers between amorphous silica and largely crystalline hafnia", "design": {"dopant": "Tc", "codopant": null, "share": 50, "cations": 12}, "added_cations_1e14_per_cm2": {"Tc": 10.88}, "method": "Learned potentials made this structure. NEP89 quenched the two films, and PET-MAD relaxed them, and then, with every mass set to 25 u, melted the middle of the stack at 5000 K, held it at 3200 K for 4.5 ps, cooled it to 1400 K in 9 ps and then to 100 K, and relaxed it. r²SCAN at 500 eV (PAW, Γ point, dipole correction) then relaxed it for up to 12 steps, towards 0.12 eV/Å. Atoms tagged 0 stayed where the potentials put them, and those tagged 2 moved as one body. The undoped stacks' and crystalline oxides' values were calculated beforehand in the DFT code, with the same PAW files. A threshold shift is the vacuum step of a blank, which is the same stack with a layer of HfO₂, less this stack's. In trials with Tc alone, at eight cations a cell, no chain of bonds joined the silica to the hafnia in 8 of 11 cells. The shift of such a cell is that of two separate faces with the oxide between them, and not of a bonded gate stack. The blank's layer has as many cations as this one. What HSE06 adds to the blank is taken from a blank with eight. No cell was tested for whether bonds still join the silica to the hafnia.", "check_against_measurements": "At this dose the method failed its check. With La, Al and Y, mean shifts from the blank were 0.37 V off, where predicting no shift gives 0.29, though the three came out in the measured order. From the stack with no layer, which wasn't the check's zero, they were 0.20 V off. The measured values were interpolated or scaled from other doses, and the other elements and quantities are unchecked at this one. No measured shift was compared for Tc.", "limits": "There is no silicon channel, gate metal or fixed charge, and the layer was put at the interface by hand. The potentials have no explicit long-range electrostatics. PET-MAD's energies favour large dipoles more than r²SCAN's do, so it probably exaggerates differences between layers. The slab's free faces can set its gap. The melt's height is fixed by an assumed volume for each oxide, which the added thickness mostly repeats.", "note": "This is one small glass. Its step scatters from glass to glass by 0.6 to 1.2 V, depending on the layer, so only the mean of many is a prediction. A state's shares are as the DFT code divides it among the atoms, and another division would give other shares.", "zero_of_the_shifts": "The blank only adds HfO₂ to HfO₂, which should shift nothing, yet its vacuum step lies 0.41 ± 0.05 V from that of the stack with no layer, for an unknown cause. So the zero of these shifts is unsure by about that much, and those from the blank were mostly more negative than the measured ones.", "left_out_of_the_mean_because": "the gap was under 0.2 eV", "r2SCAN": {"vacuum_step_hafnia_less_silica_eV": -2.174, "slab_gap_eV": 0.063, "highest_filled_state_shares": {"Si": 0.05, "O": 0.94, "Hf": 0.0, "Tc": 0.01}, "lowest_empty_state_shares": {"Si": 0.01, "O": 0.51, "Hf": 0.0, "Tc": 0.48}, "threshold_shift_V": 1.128, "largest_force_left_eV_per_angstrom": 0.229, "dopants": {"Tc": {"effective_coordination_number": 3.85, "oxygen_bond_angstrom": 1.713, "share_of_its_oxygens_on_Si": 0.14, "share_of_its_oxygens_on_Hf": 0.29}}, "Si_O_Si_bridges": 45, "oxygens_on_one_Si": 7, "O_O_bonds": 0}, "structure_from_the_learned_potentials": {"cell_angstrom": [10.5, 10.5, 35.0], "elements": "Si O O Si Si Si Si O O Si Si O Si O O O O O O Si O O Si O O O O Si O Si O Si O O O O O O Si O O O Si O Si O Si Si O Si O Si Si O O Si O O O O O O O Si O Si O O O O O O O O O Hf Hf Hf O O O Hf O Hf O Hf O Hf Hf Hf O O O Hf O O Hf Hf O O Hf Hf O O O Hf O O Hf O O Hf O O O O O Hf Hf O O Hf O O Hf O O Hf Hf O O O O O O O O O O O Hf O O O O O O O O O O O O O O O Tc O O Tc O O O Tc O Tc Tc O O Tc Tc Tc O O O O O O O Tc O O O O Tc O O O O O O O Tc O O O O Tc", "tags": "000110000011010101110110011001011111011101001111100011011110010010101010121212222212222122112112112121211122111211212122112212222111211211211122111111111111111111111111111111111111111111111111111111", "positions_angstrom": [[0.76, 0.581, 5.714], [4.452, 4.374, 7.88], [8.65, 3.185, 6.603], [3.782, 3.49, 11.998], [9.931, 5.301, 10.058], [4.683, 7.5, 6.413], [5.706, 1.906, 5.806], [0.191, 9.733, 6.421], [2.17, 0.05, 5.061], [8.631, 1.666, 6.014], [7.206, 6.348, 10.602], [4.698, 7.975, 10.142], [9.533, 9.768, 7.563], [3.119, 4.846, 15.832], [4.379, 6.017, 5.8], [0.444, 4.448, 11.038], [1.183, 1.844, 6.639], [3.72, 1.852, 12.126], [8.729, 5.861, 10.986], [8.428, 1.554, 12.574], [5.341, 3.475, 5.542], [5.695, 9.982, 8.954], [6.439, 3.528, 11.597], [3.704, 10.429, 7.316], [3.813, 7.754, 7.769], [5.293, 10.171, 11.452], [0.168, 6.666, 9.584], [9.352, 4.511, 7.207], [2.787, 3.875, 5.903], [1.225, 5.159, 12.262], [4.206, 8.718, 5.423], [3.04, 4.138, 17.292], [10.012, 10.033, 9.092], [6.489, 4.874, 10.722], [5.226, 3.857, 12.657], [7.871, 3.048, 12.244], [7.197, 1.58, 5.264], [6.669, 7.643, 11.367], [3.269, 4.361, 9.006], [6.014, 2.155, 10.838], [8.646, 0.603, 7.256], [3.753, 3.777, 10.416], [1.56, 3.396, 6.85], [2.054, 3.38, 8.396], [3.432, 7.497, 9.314], [2.634, 4.451, 12.626], [0.816, 7.689, 10.686], [4.737, 1.126, 11.042], [2.131, 8.286, 9.956], [7.62, 7.162, 7.562], [9.89, 1.242, 5.021], [4.726, 0.668, 8.346], [6.003, 9.049, 10.395], [4.846, 9.754, 14.093], [8.622, 8.436, 7.559], [9.212, 9.856, 10.509], [7.153, 6.733, 9.024], [3.93, 1.221, 9.626], [4.328, 4.522, 18.16], [9.582, 4.357, 8.803], [0.354, 4.46, 6.572], [7.676, 9.507, 10.291], [4.675, 0.869, 5.087], [4.265, 4.461, 6.256], [9.212, 0.746, 11.43], [3.661, 10.243, 5.691], [2.941, 5.916, 9.368], [8.454, 5.859, 6.978], [1.249, 6.743, 12.001], [5.608, 1.663, 7.423], [9.891, 5.975, 19.302], [6.298, 7.531, 6.675], [4.964, 3.546, 24.246], [6.592, 1.429, 29.977], [9.671, 6.15, 24.141], [5.154, 1.428, 28.451], [2.717, 6.537, 22.83], [10.41, 4.923, 28.447], [6.267, 10.177, 28.164], [9.037, 4.922, 29.915], [3.741, 6.683, 27.972], [10.404, 1.427, 28.448], [0.297, 3.142, 16.059], [5.152, 8.429, 28.457], [3.739, 10.181, 27.969], [7.74, 10.176, 29.549], [8.999, 3.168, 27.964], [3.502, 7.055, 25.907], [7.742, 6.676, 29.549], [7.743, 3.173, 29.547], [6.77, 4.825, 22.71], [10.498, 0.808, 21.373], [3.781, 8.433, 29.929], [0.579, 4.85, 24.438], [5.746, 2.286, 21.72], [8.992, 6.678, 27.965], [4.072, 10.15, 25.836], [8.906, 10.316, 25.847], [1.34, 8.428, 29.976], [10.116, 4.868, 26.346], [2.49, 6.678, 29.554], [8.726, 3.07, 25.857], [6.276, 3.176, 28.156], [10.386, 1.386, 26.294], [7.195, 9.683, 24.738], [3.866, 3.021, 25.762], [1.026, 3.175, 28.156], [6.598, 4.924, 29.977], [0.035, 9.652, 22.431], [5.017, 1.422, 26.372], [4.674, 5.052, 26.304], [2.492, 3.176, 29.55], [8.45, 1.234, 16.42], [5.164, 6.758, 19.744], [1.019, 6.678, 28.163], [5.025, 8.396, 26.368], [1.017, 10.179, 28.163], [8.756, 6.572, 25.782], [2.488, 10.179, 29.553], [9.033, 8.428, 29.919], [2.723, 1.143, 25.486], [9.897, 2.118, 20.065], [3.783, 1.428, 29.925], [3.748, 3.174, 27.968], [1.028, 1.595, 24.579], [6.268, 6.679, 28.166], [1.346, 4.925, 29.976], [10.404, 8.428, 28.449], [5.159, 4.925, 28.452], [10.059, 3.059, 24.248], [8.46, 2.929, 21.232], [9.981, 0.107, 24.131], [8.989, 10.178, 27.962], [7.531, 2.437, 23.762], [4.365, 6.59, 24.076], [6.593, 8.427, 29.979], [9.039, 8.256, 22.999], [1.978, 3.464, 25.171], [1.34, 1.431, 29.978], [9.617, 8.408, 26.24], [5.93, 5.324, 24.624], [7.102, 7.017, 24.805], [3.786, 4.927, 29.921], [9.033, 1.422, 29.922], [8.098, 3.855, 15.79], [1.64, 8.32, 22.399], [1.991, 6.307, 24.744], [1.331, 5.102, 22.542], [6.921, 5.853, 17.866], [1.704, 4.616, 18.086], [0.817, 3.546, 20.531], [3.287, 2.776, 20.194], [2.63, 8.784, 25.59], [10.128, 5.929, 16.555], [2.318, 2.58, 22.693], [6.273, 7.918, 22.449], [3.242, 9.668, 22.396], [5.614, 1.405, 15.518], [7.229, 8.644, 19.498], [8.073, 2.75, 17.07], [6.929, 9.496, 15.768], [3.208, 10.317, 18.015], [4.38, 10.122, 23.657], [7.056, 3.146, 22.3], [3.494, 5.062, 21.472], [0.344, 3.032, 14.388], [8.735, 9.333, 19.254], [6.536, 2.735, 17.772], [3.452, 0.112, 21.044], [3.689, 6.59, 15.393], [5.743, 5.397, 18.971], [2.4, 3.627, 21.347], [4.854, 6.554, 14.197], [4.329, 7.278, 16.791], [1.355, 0.36, 16.133], [2.356, 7.463, 14.87], [8.646, 0.601, 19.283], [7.558, 10.235, 22.096], [0.931, 1.267, 18.718], [2.117, 0.959, 17.492], [6.446, 4.382, 20.125], [1.801, 0.055, 23.204], [9.584, 1.942, 13.738], [2.978, 2.524, 17.067], [0.461, 6.013, 18.007], [3.901, 8.118, 21.905], [7.517, 4.654, 25.75], [1.806, 2.322, 14.044], [10.226, 8.766, 11.234], [9.85, 8.86, 20.52], [0.355, 4.691, 13.645], [9.331, 8.819, 17.773], [6.188, 0.051, 14.694], [7.351, 0.616, 13.336], [9.25, 3.168, 18.364], [1.34, 7.446, 18.053], [7.786, 1.412, 26.163], [7.422, 8.906, 23.153]]}, "structure_after_r2SCAN": {"cell_angstrom": [10.5, 10.5, 35.0], "elements": "Si O O Si Si Si Si O O Si Si O Si O O O O O O Si O O Si O O O O Si O Si O Si O O O O O O Si O O O Si O Si O Si Si O Si O Si Si O O Si O O O O O O O Si O Si O O O O O O O O O Hf Hf Hf O O O Hf O Hf O Hf O Hf Hf Hf O O O Hf O O Hf Hf O O Hf Hf O O O Hf O O Hf O O Hf O O O O O Hf Hf O O Hf O O Hf O O Hf Hf O O O O O O O O O O O Hf O O O O O O O O O O O O O O O Tc O O Tc O O O Tc O Tc Tc O O Tc Tc Tc O O O O O O O Tc O O O O Tc O O O O O O O Tc O O O O Tc", "tags": "000110000011010101110110011001011111011101001111100011011110010010101010121212222212222122112112112121211122111211212122112212222111211211211122111111111111111111111111111111111111111111111111111111", "positions_angstrom": [[0.76, 0.581, 5.714], [4.452, 4.374, 7.88], [8.65, 3.185, 6.603], [3.802, 3.492, 11.979], [9.918, 5.303, 10.059], [4.683, 7.5, 6.413], [5.706, 1.906, 5.806], [0.191, 9.733, 6.421], [2.17, 0.05, 5.061], [8.631, 1.666, 6.014], [7.201, 6.356, 10.595], [4.686, 7.991, 10.15], [9.533, 9.768, 7.563], [3.254, 5.42, 15.839], [4.379, 6.017, 5.8], [0.426, 4.453, 11.061], [1.183, 1.844, 6.639], [3.725, 1.862, 12.131], [8.718, 5.86, 10.987], [8.473, 1.624, 12.557], [5.341, 3.475, 5.542], [5.701, 9.993, 8.98], [6.451, 3.542, 11.576], [3.704, 10.429, 7.316], [3.813, 7.754, 7.769], [5.289, 10.174, 11.493], [0.166, 6.664, 9.599], [9.352, 4.511, 7.207], [2.787, 3.875, 5.903], [1.257, 5.174, 12.235], [4.206, 8.718, 5.423], [3.144, 4.854, 17.353], [10.006, 10.038, 9.096], [6.477, 4.887, 10.705], [5.246, 3.854, 12.648], [7.911, 3.101, 12.202], [7.197, 1.58, 5.264], [6.662, 7.65, 11.361], [3.266, 4.365, 8.997], [6.027, 2.146, 10.861], [8.646, 0.603, 7.256], [3.765, 3.778, 10.403], [1.56, 3.396, 6.85], [2.054, 3.38, 8.396], [3.432, 7.501, 9.311], [2.651, 4.457, 12.611], [0.819, 7.703, 10.681], [4.74, 1.123, 11.05], [2.126, 8.291, 9.944], [7.62, 7.162, 7.562], [9.89, 1.242, 5.021], [4.726, 0.668, 8.346], [5.996, 9.062, 10.42], [5.324, 9.402, 14.183], [8.622, 8.436, 7.559], [9.223, 9.873, 10.52], [7.154, 6.747, 9.026], [3.937, 1.221, 9.634], [4.298, 5.474, 18.263], [9.582, 4.357, 8.803], [0.354, 4.46, 6.572], [7.679, 9.546, 10.359], [4.675, 0.869, 5.087], [4.265, 4.461, 6.256], [9.256, 0.768, 11.463], [3.661, 10.243, 5.691], [2.945, 5.918, 9.383], [8.454, 5.859, 6.978], [1.264, 6.756, 12.002], [5.608, 1.663, 7.423], [10.142, 6.836, 19.233], [6.298, 7.531, 6.675], [5.033, 3.922, 24.679], [6.6, 1.854, 30.41], [9.715, 6.645, 24.541], [5.162, 1.853, 28.884], [2.737, 7.098, 23.28], [10.418, 5.348, 28.88], [6.274, 10.602, 28.597], [9.045, 5.347, 30.348], [3.748, 7.108, 28.404], [10.412, 1.852, 28.881], [0.295, 3.226, 16.11], [5.16, 8.854, 28.889], [3.746, 10.606, 28.401], [7.748, 10.601, 29.982], [9.007, 3.593, 28.396], [3.542, 7.466, 26.325], [7.75, 7.1, 29.982], [7.751, 3.598, 29.98], [6.825, 5.236, 23.125], [10.436, 1.454, 21.761], [3.789, 8.858, 30.362], [0.597, 5.304, 24.804], [5.647, 2.904, 21.899], [9.0, 7.103, 28.397], [4.074, 10.59, 26.283], [8.927, 10.728, 26.242], [1.348, 8.853, 30.409], [10.178, 5.296, 26.754], [2.498, 7.103, 29.986], [8.778, 3.502, 26.317], [6.283, 3.601, 28.588], [10.382, 1.802, 26.741], [7.309, 10.044, 25.042], [3.903, 3.447, 26.175], [1.034, 3.6, 28.589], [6.606, 5.349, 30.409], [0.133, 10.27, 22.767], [5.04, 1.854, 26.793], [4.701, 5.473, 26.717], [2.499, 3.6, 29.983], [8.215, 1.884, 16.679], [5.238, 7.654, 19.78], [1.027, 7.102, 28.596], [5.026, 8.837, 26.803], [1.025, 10.604, 28.595], [8.791, 6.993, 26.198], [2.495, 10.604, 29.986], [9.041, 8.852, 30.352], [2.686, 1.567, 26.054], [9.955, 2.757, 20.385], [3.79, 1.853, 30.358], [3.756, 3.599, 28.4], [1.04, 2.037, 25.08], [6.275, 7.103, 28.598], [1.354, 5.35, 30.409], [10.412, 8.853, 28.882], [5.166, 5.35, 28.885], [10.063, 3.494, 24.684], [8.356, 3.506, 21.39], [10.045, 0.524, 24.54], [8.997, 10.603, 28.395], [7.51, 2.656, 23.869], [4.392, 6.992, 24.489], [6.601, 8.852, 30.412], [9.1, 8.849, 23.134], [2.056, 3.854, 25.382], [1.348, 1.856, 30.41], [9.632, 8.837, 26.663], [5.979, 5.726, 25.034], [7.118, 7.397, 25.287], [3.794, 5.351, 30.354], [9.04, 1.847, 30.354], [8.346, 4.536, 16.035], [1.73, 8.931, 22.854], [2.007, 6.734, 25.188], [1.419, 5.606, 22.938], [7.075, 6.516, 18.136], [1.683, 5.22, 17.984], [0.806, 4.195, 20.876], [3.257, 3.692, 20.146], [2.692, 9.198, 25.854], [10.337, 6.834, 16.472], [2.776, 3.268, 22.722], [6.35, 8.227, 22.873], [3.339, 10.244, 22.86], [5.557, 1.182, 15.631], [7.668, 9.076, 19.63], [8.062, 3.449, 17.296], [7.435, 9.701, 15.852], [3.624, 11.328, 18.763], [4.445, 10.753, 24.125], [7.018, 3.587, 22.565], [3.486, 5.874, 21.687], [0.373, 3.1, 14.444], [9.129, 9.868, 19.438], [6.488, 3.666, 17.89], [3.609, 0.625, 21.48], [4.055, 6.965, 15.112], [5.769, 6.205, 19.137], [2.498, 4.374, 21.499], [5.099, 6.511, 13.897], [4.869, 7.691, 16.4], [1.898, 0.779, 16.731], [2.817, 7.927, 14.524], [8.889, 1.106, 19.529], [7.286, 10.693, 22.364], [1.129, 2.029, 19.06], [2.453, 1.711, 17.99], [6.267, 5.211, 20.399], [1.88, 0.758, 23.52], [9.608, 2.054, 13.764], [3.189, 3.222, 17.263], [0.684, 6.794, 17.912], [4.005, 8.692, 22.417], [7.555, 5.034, 26.141], [1.818, 2.366, 14.118], [10.232, 8.776, 11.24], [10.216, 9.485, 20.758], [0.406, 4.722, 13.674], [9.83, 9.461, 17.967], [6.423, 0.009, 14.794], [7.39, 0.764, 13.402], [9.239, 3.692, 18.631], [1.793, 8.054, 17.972], [7.808, 1.84, 26.452], [7.443, 9.373, 23.405]]}, "run_times": ["melt and quench of 2 cells with the learned potential PET-MAD, 64 runs (198 atoms): 2,517 to 8,341 s each on 4 vCPUs (AMD EPYC, Intel Xeon).", "r²SCAN relaxation, 91 runs (198 atoms): 390 to 1,770 s each on 16 vCPUs (AMD EPYC, Intel Xeon).", "HSE06 single point (198 atoms): 1,706 s on 16 vCPUs (AMD EPYC).", "r²SCAN relaxation, 2 runs (198 atoms): 1,779 to 1,845 s each on 16 vCPUs (AMD EPYC, Intel Xeon)."]}